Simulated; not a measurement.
{"formula": "C26H20N2O2S4", "space_group": "P-1", "property": "effective masses", "method": {"name": "r²SCAN+rVV10 without spin–orbit coupling or phonons, as the bare bands' conductivity masses, averaged over each edge's carriers at 300 K", "program": "The DFT code and BoltzTraP2 26.3.1"}, "notes": ["A carrier's mass is the harmonic mean over directions.", "The distance to the next band is the least at one k-point, among the states within 0.1 eV of the edge.", "A density-of-states mass gives the effective density of states at 300 K, and can lie under the conductivity mass where a band isn't parabolic.", "Values are capped at 50 mₑ. A heavier mass is only rough, and the interpolation's noise can make it far too light.", "Coordinates of k are in the reciprocal axes of the conventional cell."], "caution": "The crystal's structure or ground state is in some doubt; see the notes after the results.", "structure": {"cell": {"a": 7.132, "b": 7.557, "c": 10.923, "alpha": 104.39, "beta": 101.98, "gamma": 89.82}, "sites": [["C", "2i", 0.0039, 0.4631, 0.4375], ["C", "2i", 0.0699, 0.3518, 0.2173], ["C", "2i", 0.0788, 0.0579, 0.5397], ["C", "2i", 0.0795, 0.1374, 0.6724], ["C", "2i", 0.0799, 0.9032, 0.2767], ["C", "2i", 0.1528, 0.6561, 0.6546], ["C", "2i", 0.2307, 0.0153, 0.3528], ["C", "2i", 0.2349, 0.8338, 0.8849], ["C", "2i", 0.2356, 0.0956, 0.4866], ["C", "2i", 0.2355, 0.2542, 0.7481], ["C", "2i", 0.3455, 0.7326, 0.9787], ["C", "2i", 0.3881, 0.2906, 0.6952], ["C", "2i", 0.3889, 0.2122, 0.5661], ["H", "2i", 0.0773, 0.8421, 0.1752], ["H", "2i", 0.1472, 0.9361, 0.9324], ["H", "2i", 0.2353, 0.317, 0.8489], ["H", "2i", 0.2485, 0.6591, 0.0163], ["H", "2i", 0.331, 0.9006, 0.8425], ["H", "2i", 0.3511, 0.0464, 0.3138], ["H", "2i", 0.4395, 0.6363, 0.9323], ["H", "2i", 0.4349, 0.8311, 0.0604], ["H", "2i", 0.5076, 0.3818, 0.7554], ["H", "2i", 0.5074, 0.2406, 0.5247], ["O", "2i", 0.3008, 0.702, 0.6295], ["N", "2i", 0.1055, 0.7109, 0.7754], ["S", "2i", 0.1672, 0.3063, 0.0898], ["S", "2i", 0.1914, 0.4909, 0.3654]], "relaxed_in": "r²SCAN+rVV10", "starting_structure": "a measured one from the Crystallography Open Database"}, "values": {"electron_mass_mₑ": 10, "electron_masses_by_direction_mₑ": {"at 7° from c": 4.8, "at 9° from the normal to the ac plane": 16, "at 4° from the normal to the bc plane": "over 50"}, "electron_density_of_states_mass_mₑ": 9.0, "effective_density_of_conduction_states_at_300_K_per_cm3": 6.8e+20, "conduction_bottom_at": "zone-boundary point k = (0.5, −0.5, 0)", "distance_to_the_next_conduction_band_eV": 1.26, "hole_mass_mₑ": 4.1, "hole_masses_by_direction_mₑ": {"along a": 1.4, "at 16° from b": 39, "at 16° from the normal to the ab plane": "over 50"}, "hole_density_of_states_mass_mₑ": 5.9, "effective_density_of_valence_states_at_300_K_per_cm3": 3.6e+20, "valence_top_at": "zone-boundary point k = (0, 0.5, 0)", "distance_to_the_next_valence_band_eV": 0.63}, "ground_state": {"method": "r²SCAN+rVV10", "program": "dft", "energy_above_hull_meV_per_atom": 167, "magnetic_order": "none"}, "notes_on_the_results": {"notes": ["Electrons, whose edge lies at the zone-boundary point k = (0.5, −0.5, 0): 4.75 mₑ at 7° from c, 16.3 at 9° from the normal to the ac plane and 59 at 4° from the normal to the bc plane, with a harmonic mean of 10.4. Their density-of-states mass, with all bands and valleys, is 9.01 mₑ. At the edge's own wavevector, the next band lies 1.77 eV higher. Among the states within 0.1 eV of the edge, that vertical distance falls to about 1.26 eV.", "Holes, whose edge lies at the zone-boundary point k = (0, 0.5, 0): 1.43 mₑ along a, 38.6 at 16° from b and 150 at 16° from the normal to the ab plane, with a harmonic mean of 4.10. Their density-of-states mass, with all bands and valleys, is 5.93 mₑ. At the edge's own wavevector, the next band lies 0.78 eV lower. Among the states within 0.1 eV of the edge, that vertical distance falls to about 0.63 eV.", "The remaining notes are on the crystal's structure and ground state.", "Its volume ends 6% smaller than in the measured structure from which it began. The calculation leaves out thermal and zero-point expansion.", "In our tests on crystals of molecules, so narrow a gap in r²SCAN+rVV10 was typically 25 to 40% narrower than HSE06's, which may itself be too narrow."], "on_the_method": {"known_error": "We have no test on crystals of molecules or on bands as narrow as its electrons' and holes', whose masses depend strongly on the functional, and whose real carriers often hop as small polarons."}}, "run_times": {"this_property": ["r²SCAN+rVV10 single point with band energies, 5 runs (54 atoms, 18 k-points): from 4 s (bands at 1 k-point) to 81 s (bands at 320 k-points) on 16 vCPUs, summing to 2.5 min.", "BoltzTraP2, band interpolation and Boltzmann transport (54 atoms, 2 bands, 319 irreducible k-points): 2 s on 4 vCPUs (Intel Xeon).", "Together these used 40 vCPU-minutes."]}}